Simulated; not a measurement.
{"formula": "W2CrMn5B2", "space_group": "P4/mbm", "property": "relaxed structure and formation energy", "method": {"name": "r²SCAN", "program": "dft", "known_error": "On magnetic metals in our tests, it missed measured formation enthalpies by 0.08 eV per atom and volumes by 2% on average. Its competing phases and elements may have used any of our builds. Put on one zero, their energies agreed within 0.13 meV per atom in nine of ten, but about one magnetic run in fifty ended in another state."}, "notes": ["A learned potential took the relaxation's first steps, and DFT finished it. No distortion of lower symmetry was looked for, except any that an order of spins or orbitals brings, so the crystal may be unstable against one.", "The values with spin–orbit coupling rest on a further run, with no atom moved and the spins started along c. All the others leave it out.", "The hull is built from a list of measured and predicted phases of these elements, in the same method. Most of those were relaxed by a learned potential and then loosely by DFT, which in a few left the potential's cell as it was.", "In our tests the cohesive energies of 22 transition metals missed by 0.4 eV per atom on average, and a compound carries its elements' errors in proportion.", "The states at the Fermi level are averaged over about 0.1 eV.", "A label such as Mn1 counts that element's sites, in the structure's order.", "Our list of phases has no other structure of this formula, so none was compared.", "r²SCAN puts the magnetic metals Cr, Fe and Co too low in energy beside many of their compounds, so one that has been made can seem unstable, most of all where that element is among its competing phases. In our tests, the formation energies of CoSb, Co₂P, Zr₂Co, HfCo₂, FeGe, FeSi and Cr₃Si lay about 0.1 to 0.2 eV per atom above measured ones, but those of Pt's alloys with Cr or Fe (CrPt₃, FePt, FePt₃ and Fe₃Pt) lay about as far below.", "r²SCAN can give a metal moments that are too large, or that the real one lacks, and can choose the wrong order."], "caution": "Some of these results are doubtful; see the notes after them.", "values": {"formation_energy_eV_per_atom": -0.082, "energy_above_hull_meV_per_atom": 134, "cohesive_energy_eV_per_atom": 4.88, "band_gap_eV": 0.0, "states_at_fermi_level_per_eV_per_atom": 0.57, "unenhanced_sommerfeld_coefficient_mJ_per_K2_per_mol_of_atoms": 1.35, "density_g_per_cm3": 10.62, "volume_Å3_per_atom": 11.2, "magnetic_order": "antiferromagnetic", "kind_of_order_is_decided_in_this_method": false, "net_moment_μB_per_formula_unit": 0.0, "formation_energy_with_spin_orbit_eV_per_atom": -0.075, "band_gap_with_spin_orbit_eV": 0.0, "states_at_fermi_level_with_spin_orbit_per_eV_per_atom": 0.57, "dimensions_of_bonding": 3, "is_polar": false, "nearest_neighbours_Å": {"Mn–B": 2.11, "Cr–Mn": 2.45, "W–B": 2.49}, "neighbours": {"W": "3 B (1 at 2.49 and 2 at 2.52 Å), 10 Mn (2 at 2.59, 4 at 2.72 and 4 at 2.74 Å), 2 W at 3.12 Å and 2 Cr at 3.14 Å", "Cr": "8 Mn at 2.45 Å, 2 Cr at 3.12 Å and 4 W at 3.14 Å", "Mn1": "4 B at 2.11 Å, 4 Mn at 2.50 Å and 4 W at 2.59 Å", "Mn2": "2 B at 2.16 Å (92° apart), 2 Cr at 2.45 Å, 4 Mn (1 at 2.50, 1 at 2.64 and 2 at 2.68 Å) and 4 W (2 at 2.72 and 2 at 2.74 Å)", "B": "6 Mn (2 at 2.11 and 4 at 2.16 Å) and 3 W (1 at 2.49 and 2 at 2.52 Å)"}, "lowest_mixture_of_other_formulas": [{"formula": "W2MnB2", "space_group": "P4/mbm", "share_of_atoms": 0.5, "formation_energy_eV_per_atom": -0.431, "structure_is_from": "the Materials Project"}, {"formula": "Mn", "share_of_atoms": 0.4}, {"formula": "Cr", "share_of_atoms": 0.1}], "energy_above_that_mixture_meV_per_atom": 134}, "structure": {"cell": {"a": 8.478, "c": 3.116}, "sites": [["W", "4g", 0.173, 0.673, 0], ["Cr", "2a", 0, 0, 0], ["Mn", "2c", 0, 0.5, 0.5], ["Mn", "8j", 0.0669, 0.213, 0.5], ["B", "4g", 0.3811, 0.8811, 0]], "relaxed_in": "r²SCAN", "before_relaxation": {"source": "a calculated one from the Alexandria database", "space_group": "P4/mbm", "cell": {"a": 8.594, "c": 2.898}, "sites": [["W", "4g", 0.1767, 0.6767, 0], ["Cr", "2a", 0, 0, 0], ["Mn", "2c", 0, 0.5, 0.5], ["Mn", "8j", 0.0673, 0.2121, 0.5], ["B", "4g", 0.3774, 0.8774, 0]]}}, "notes_on_the_results": {"notes": ["The formation energy is relative to bcc W, antiferromagnetic bcc Cr, antiferromagnetic δ-Mn (lower in r²SCAN than its usual form) and α-rhombohedral B.", "The magnetic order is undecided, since the lowest states are too close to rank with confidence."]}, "run_times": {"relaxation_and_ground_state": ["The learned potential PET-OMat, first guess at the structure, which DFT may not use (20 atoms): 7 s on 4 vCPUs (Intel Xeon).", "r²SCAN single point (20 atoms, 40 k-points, spin-polarised): 5.6 min on 4 vCPUs (AMD EPYC).", "r²SCAN single point, 12 runs (spin-polarised, light settings): from 51 s to 6.5 min (both of those: 20 atoms, 224 k-points) on 16 vCPUs (AMD EPYC), summing to 44 min.", "r²SCAN single point, 2 runs (20 atoms, 224 k-points, spin-polarised, light settings): 2.5 to 4.2 min each on 32 vCPUs (AMD EPYC).", "r²SCAN relaxation, 5 runs (20 atoms, spin-polarised): from 21 s (162 k-points, 6 steps) to 41 s (192 k-points, 6 steps) on 16 vCPUs, summing to 2.7 min.", "r²SCAN single point (20 atoms, 224 k-points, light settings): 18 s on 4 vCPUs (AMD EPYC).", "r²SCAN single point, 59 runs (spin-polarised): from 11 s (20 atoms, 224 k-points, light settings) to 1.7 min (40 atoms, 128 k-points, light settings) on 16 vCPUs, summing to 30 min.", "r²SCAN single point with band energies (20 atoms, 400 k-points, bands at 290 k-points, spin-polarised): 74 s on 16 vCPUs (AMD EPYC).", "r²SCAN single point with density of states (20 atoms, 108 k-points, 864-point k-mesh for the density of states, spin-polarised): 87 s on 16 vCPUs (AMD EPYC).", "r²SCAN+SOC single point with density of states (20 atoms, 108 k-points, 864-point k-mesh for the density of states): 1.9 min on 16 vCPUs (Intel Xeon).", "Together these used 26 vCPU-hours."]}}